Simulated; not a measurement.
{"formula": "KRhIO6", "space_group": "P312", "property": "refractive index and optical absorption", "method": {"name": "r²SCAN by independent particles, moved to HSE06's gap, without excitons, local fields, phonons or spin–orbit coupling", "program": "dft", "known_error": "We have no test on magnets, and in our tests on 54 other crystals with direct gaps over 1.2 eV, it missed the refractive index measured below the gap by 3% on average."}, "notes": ["Spin–orbit coupling, which is left out, may change the gap and this spectrum.", "The onsets share the error of HSE06's gap. In our one test on a magnet of a 4d or 5d metal HSE06's gap was about 2 eV wider than the measured one, and in 44 magnetic insulators of 3d metals it missed by 0.7 eV on average.", "The remaining notes are on the crystal's structure and ground state.", "The magnetic orders were compared without spin–orbit coupling, which is strong on Rh, and can change which is lowest.", "r²SCAN can choose the wrong magnetic order, or give one to a crystal that really has none."], "caution": "Some of these results are doubtful; see the notes after them.", "structure": {"cell": {"a": 5.168, "c": 6.005}, "sites": [["K", "1a", 0, 0, 0], ["Rh", "1d", "1/3", "2/3", 0.5], ["I", "1f", "2/3", "1/3", 0.5], ["O", "6l", 0.3818, 0.0116, 0.6793]], "relaxed_in": "r²SCAN", "starting_structure": "a calculated one, made by putting other elements into a structure from the Materials Project or the Crystallography Open Database and relaxing it with the learned potential PET-OMat"}, "values": {"refractive_index_at_long_wavelengths": 2.08, "electronic_permittivity": 4.35, "refractive_index_at_589_nm": 2.49, "refractive_index_at_589_nm_by_polarisation": {"across c": 2.75, "along c": 1.92}, "birefringence_at_long_wavelengths": 0.355, "birefringence_at_589_nm": 1.254, "abbe_number": null, "onset_of_direct_absorption_at_1_per_μm_eV": 1.88, "onset_above_band_gap_eV": 0.05, "onset_of_direct_absorption_at_10_per_μm_eV": 2.11, "direct_absorption_at_589_nm_per_μm": 9.6, "efficiency_of_an_ideal_solar_cell_0.5_μm_thick_by_direct_absorption_percent": 21.3}, "ground_state": {"method": "r²SCAN", "program": "dft", "energy_above_hull_meV_per_atom": 41, "magnetic_order": "ferromagnetic", "kind_of_order_is_decided_in_this_method": false}, "notes_on_the_results": {"notes": ["Every transition is moved up by 1.40 eV, which makes the least direct gap 1.88 eV, as in HSE06. The band gap in HSE06 is 1.83 eV, and without phonons nothing is absorbed between the two.", "The transition across r²SCAN's least direct gap, at M, is weak: its Kane energy 2|p|²/m is 0.02 eV, as a mean over polarisations (0.03 across c and 0.00 along c). No transition at that point up to 3.0 eV higher has a mean Kane energy of 1 eV.", "Some polarisation reaches 1 per μm at 1.88 eV, but from 2.89 to 3.35 eV none does, and only at 3.51 eV do they all. By axis, it is first reached at 1.88 eV across c and 3.41 eV along c. In between, the strongest absorption falls back to 0.00 per μm, at 3.09 eV.", "Up to 9 eV, the mean ε₂, smoothed by 0.1 eV, has peaks of 2.4 at 2.2 eV, 3.4 at 4.9 eV and 5.9 at 6.4 eV.", "Light of 589 nm lies above the direct gap, so the index there is the real part of a complex one, which we haven't tested and which can change fast with the wavelength. The mean index doesn't rise from 656 nm to 486, where it is 2.57 and 1.79, so it has no Abbe number.", "Sunlight (AM1.5G) offers 18.8 mA/cm² above the band gap of 1.83 eV, of which a film 500 nm thick on a mirror, with no reflection at its front, absorbs 15.2. With only the radiative loss of a perfect absorber with that gap, a film's efficiency would be 21.3%. That is as uncertain as the absorption near the edge.", "The shift exceeds the gap that it corrects, so the strength of the absorption near the edge is uncertain. Where that absorption is strong, the index is uncertain too, even at long wavelengths. In a magnet one shift for all transitions is crude, and those within an ion's own shell, which colour many such crystals, are missing. Its magnetic order, with its orbitals, has less symmetry than the given structure, and so adds to any difference between polarisations. Domains, or warmth, would average that part out. If p, d or f levels of I form a band edge, spin–orbit coupling mixes them, which can brighten a weak or forbidden transition, though not one that parity forbids, and can shrink the spread between polarisations.", "The order of its spins splits polarisations that the given structure makes alike, so the spread of the onsets is unsure, and the birefringence may owe something to that order.", "A weaker band lies below the main absorption, and the onset at 1 per μm may be either's.", "The remaining notes are on the crystal's structure and ground state.", "The magnetic order is undecided, since the lowest states are too close to rank with confidence.", "A distortion to a lower symmetry strains the crystal by up to 1.7% and shifts atoms by up to 0.06 Å, which is averaged out in the structure that is given.", "Without a U, the gap in r²SCAN of a compound with moments on an open d shell can be several times too narrow."]}, "run_times": {"this_property": ["HSE06 single point with band energies (9 atoms, 48 k-points, bands at 4 k-points, spin-polarised): 42 s on 16 vCPUs (Intel Xeon).", "r²SCAN single point with independent-particle optics (9 atoms, 294 k-points, 147-point k-mesh for the optics, 75 bands, k·p interpolation between the k-points, spin-polarised): 49 s on 16 vCPUs (Intel Xeon).", "r²SCAN single point with independent-particle optics (9 atoms, 294 k-points, 1 k-point for the optics, 17 empty bands, spin-polarised): 42 s on 16 vCPUs (Intel Xeon).", "Together these used 35 vCPU-minutes."]}}